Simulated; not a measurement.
{"series": "recombinative desorption, as the cover of the other sites changes (reaction: I* + H* → HI(g); crystal: Si; face: (001)-2×1; at the two atoms of one dimer (Si–I and Ge–H))", "what_changes": "the cover of the other sites", "about": "These values are gathered from the members' own records, and the series may have further members that aren't given here. A pair of members is compared in the methods that have both. The methods disagree on it if two put it in opposite orders, each by more than any stated margin, and it's otherwise too close to tell if one is within that margin. Signs are counted likewise. A percentage is null where the mean size is within the margin. Agreement between methods doesn't show that they're right.", "quantities": [{"quantity": "the largest rise on the whole way from the reactants to the products, any desorption included, in eV", "methods_and_checks": [{"for": ["H"], "about": "Plane-wave PAW DFT on slabs in the DFT code, with no zero-point terms. A learned potential proposed the structures, r²SCAN+rVV10 converged them, and any other method is a single point on those. This sort of step missed our check against measurements. Against 6 measured barriers to the desorption of H₂ from Si, Ge and diamond, and of HCl and HBr from Ge, with zero-point terms added and the lowest of our mechanisms for each, r²SCAN+rVV10 was off by 0.33 eV on average (15% of their mean size), and too high in 4. On the same structures the error was 0.34 eV (15%) in HSE06-D3(BJ), 0.43 eV (19%) in rev-vdW-DF2, 0.49 eV (21%) in RPBE. Of 8 differences over 0.3 eV between those cases, r²SCAN+rVV10 had the right sign in 8, and was off by 0.63 eV (39%) on average. Most of the references rest on desorption peaks with an assumed prefactor, and are uncertain by about 15%. The largest misses, on diamond, are each for one mechanism. RPBE has no dispersion term, so can put a state that dispersion binds, as it does a large adsorbed molecule, far too high. The methods' agreement is therefore also counted without it. A value “on a cluster” is a hybrid's on the slab, corrected to the named method on a cluster that is cut from it, and so isn't independent of that hybrid's."}, {"for": ["none"], "about": "Plane-wave PAW DFT on slabs in the DFT code, with no zero-point terms. A learned potential proposed the structures, r²SCAN+rVV10 converged them, and any other method is a single point on those. This sort of step missed our check against measurements. Against 6 measured barriers to the desorption of H₂ from Si, Ge and diamond, and of HCl and HBr from Ge, with zero-point terms added and the lowest of our mechanisms for each, r²SCAN+rVV10 was off by 0.33 eV on average (15% of their mean size), and too high in 4. On the same structures the error was 0.34 eV (15%) in HSE06-D3(BJ), 0.43 eV (19%) in rev-vdW-DF2, 0.49 eV (21%) in RPBE. Of 8 differences over 0.3 eV between those cases, r²SCAN+rVV10 had the right sign in 8, and was off by 0.63 eV (39%) on average. Most of the references rest on desorption peaks with an assumed prefactor, and are uncertain by about 15%. The largest misses, on diamond, are each for one mechanism. RPBE has no dispersion term, so can put a state that dispersion binds, as it does a large adsorbed molecule, far too high. The methods' agreement is therefore also counted without it."}], "members": [{"member": "H", "note": "No saddle was found. Its own record lists a doubt.", "r²SCAN+rVV10": 2.81, "CCSD(T) on a cluster": 2.85, "HSE06-D3(BJ)": 2.89, "rev-vdW-DF2": 2.48, "RPBE": 2.08, "ωB97M-V": 2.91}, {"member": "none", "note": "No saddle was found.", "r²SCAN+rVV10": 2.59, "HSE06-D3(BJ)": 2.64, "rev-vdW-DF2": 2.26, "RPBE": 1.86}], "agreement": {"margin": 0.03, "all methods but CCSD(T) on a cluster and RPBE": {"on_each_member's_sign": {"agree": 2, "disagree": 0}, "on_each_pair's_order": {"agree": 1, "disagree": 0}}, "all methods": {"on_each_member's_sign": {"agree": 2, "disagree": 0}, "on_each_pair's_order": {"agree": 1, "disagree": 0}}, "HSE06-D3(BJ) against r²SCAN+rVV10": {"on_each_member's_sign": {"agree": 2, "disagree": 0}, "on_each_pair's_order": {"agree": 1, "disagree": 0}, "mean_difference": 0.065, "mean_absolute_difference_as_percent_of_the_mean_size": 2.4, "mean_absolute_difference_in_changes_between_members_as_percent_of_their_mean_size": 13.6}, "rev-vdW-DF2 against r²SCAN+rVV10": {"on_each_member's_sign": {"agree": 2, "disagree": 0}, "on_each_pair's_order": {"agree": 1, "disagree": 0}, "mean_difference": -0.33, "mean_absolute_difference_as_percent_of_the_mean_size": 12.2, "mean_absolute_difference_in_changes_between_members_as_percent_of_their_mean_size": 0.0}, "RPBE against r²SCAN+rVV10": {"on_each_member's_sign": {"agree": 2, "disagree": 0}, "on_each_pair's_order": {"agree": 1, "disagree": 0}, "mean_difference": -0.73, "mean_absolute_difference_as_percent_of_the_mean_size": 27.0, "mean_absolute_difference_in_changes_between_members_as_percent_of_their_mean_size": 0.0}}}, {"quantity": "the reaction energy, in eV", "methods_and_checks": [{"for": ["H"], "about": "Plane-wave PAW DFT on slabs in the DFT code, with no zero-point terms. A learned potential proposed the structures, r²SCAN+rVV10 converged them, and any other method is a single point on those. This sort of step missed our check against measurements. Against 6 measured barriers to the desorption of H₂ from Si, Ge and diamond, and of HCl and HBr from Ge, with zero-point terms added and the lowest of our mechanisms for each, r²SCAN+rVV10 was off by 0.33 eV on average (15% of their mean size), and too high in 4. On the same structures the error was 0.34 eV (15%) in HSE06-D3(BJ), 0.43 eV (19%) in rev-vdW-DF2, 0.49 eV (21%) in RPBE. Of 8 differences over 0.3 eV between those cases, r²SCAN+rVV10 had the right sign in 8, and was off by 0.63 eV (39%) on average. Most of the references rest on desorption peaks with an assumed prefactor, and are uncertain by about 15%. The largest misses, on diamond, are each for one mechanism. RPBE has no dispersion term, so can put a state that dispersion binds, as it does a large adsorbed molecule, far too high. The methods' agreement is therefore also counted without it. A value “on a cluster” is a hybrid's on the slab, corrected to the named method on a cluster that is cut from it, and so isn't independent of that hybrid's."}, {"for": ["none"], "about": "Plane-wave PAW DFT on slabs in the DFT code, with no zero-point terms. A learned potential proposed the structures, r²SCAN+rVV10 converged them, and any other method is a single point on those. This sort of step missed our check against measurements. Against 6 measured barriers to the desorption of H₂ from Si, Ge and diamond, and of HCl and HBr from Ge, with zero-point terms added and the lowest of our mechanisms for each, r²SCAN+rVV10 was off by 0.33 eV on average (15% of their mean size), and too high in 4. On the same structures the error was 0.34 eV (15%) in HSE06-D3(BJ), 0.43 eV (19%) in rev-vdW-DF2, 0.49 eV (21%) in RPBE. Of 8 differences over 0.3 eV between those cases, r²SCAN+rVV10 had the right sign in 8, and was off by 0.63 eV (39%) on average. Most of the references rest on desorption peaks with an assumed prefactor, and are uncertain by about 15%. The largest misses, on diamond, are each for one mechanism. RPBE has no dispersion term, so can put a state that dispersion binds, as it does a large adsorbed molecule, far too high. The methods' agreement is therefore also counted without it."}], "members": [{"member": "H", "note": "Its own record lists a doubt.", "r²SCAN+rVV10": 2.81, "CCSD(T) on a cluster": 2.85, "HSE06-D3(BJ)": 2.89, "rev-vdW-DF2": 2.48, "RPBE": 2.08, "ωB97M-V": 2.91}, {"member": "none", "r²SCAN+rVV10": 2.59, "HSE06-D3(BJ)": 2.64, "rev-vdW-DF2": 2.26, "RPBE": 1.86}], "agreement": {"margin": 0.03, "all methods but CCSD(T) on a cluster and RPBE": {"on_each_member's_sign": {"agree": 2, "disagree": 0}, "on_each_pair's_order": {"agree": 1, "disagree": 0}}, "all methods": {"on_each_member's_sign": {"agree": 2, "disagree": 0}, "on_each_pair's_order": {"agree": 1, "disagree": 0}}, "HSE06-D3(BJ) against r²SCAN+rVV10": {"on_each_member's_sign": {"agree": 2, "disagree": 0}, "on_each_pair's_order": {"agree": 1, "disagree": 0}, "mean_difference": 0.065, "mean_absolute_difference_as_percent_of_the_mean_size": 2.4, "mean_absolute_difference_in_changes_between_members_as_percent_of_their_mean_size": 13.6}, "rev-vdW-DF2 against r²SCAN+rVV10": {"on_each_member's_sign": {"agree": 2, "disagree": 0}, "on_each_pair's_order": {"agree": 1, "disagree": 0}, "mean_difference": -0.33, "mean_absolute_difference_as_percent_of_the_mean_size": 12.2, "mean_absolute_difference_in_changes_between_members_as_percent_of_their_mean_size": 0.0}, "RPBE against r²SCAN+rVV10": {"on_each_member's_sign": {"agree": 2, "disagree": 0}, "on_each_pair's_order": {"agree": 1, "disagree": 0}, "mean_difference": -0.73, "mean_absolute_difference_as_percent_of_the_mean_size": 27.0, "mean_absolute_difference_in_changes_between_members_as_percent_of_their_mean_size": 0.0}}}]}